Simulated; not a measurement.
{"formula": "HfPdSn", "space_group": "F-43m", "property": "relaxed structure and ground state", "method": {"name": "revPBE+D3", "program": "dft", "in_general": "The crystal is relaxed with density functional theory in a plane-wave PAW code, using revPBE+D3, with spin. That is revPBE, a GGA functional, with the D3(BJ) correction for dispersion forces. DFT starts from a learned potential's guess (PET-MAD or PET-OMat) where that lies near the starting structure, and from the starting structure too where the guess goes far. A few collinear magnetic orders are tried wherever a moment survives, and the relaxation keeps the starting symmetry unless such an order lowers it. All this is at 0 K, for perfectly ordered crystals, without zero-point energy, spin–orbit coupling or a Hubbard U."}, "values": {"volume_Å3_per_atom": 20.64, "density_g_per_cm3": 10.83, "formation_energy_eV_per_atom": -0.665, "band_gap_eV": 0.4, "least_direct_gap_eV": 1.3, "magnetic_order": "none"}, "structure": {"cell": {"a": 6.28}, "sites": [["Hf", "4a", 0, 0, 0], ["Pd", "4c", 0.25, 0.25, 0.25], ["Sn", "4b", 0.5, 0.5, 0.5]], "relaxed_in": "revPBE+D3", "starting_structure": "a measured one from the Crystallography Open Database", "before_relaxation": {"space_group": "F-43m", "cell": {"a": 6.299}, "sites": [["Hf", "4a", 0, 0, 0], ["Pd", "4c", 0.25, 0.25, 0.25], ["Sn", "4b", 0.5, 0.5, 0.5]]}}, "measured": ["Measured at an unlisted temperature: a = 6.299 Å (Marazza et al., Journal of the Less-Common Metals 39, 341, 1975; COD 1527754). The relaxed volume is 0.9% smaller."], "notes_on_the_results": {"notes": ["Relaxed HfPdSn: space group F-43m, 3 atoms in the primitive cell, 20.64 Å³ per atom, 10.83 g/cm³", "Neighbours: Hf has 4 Pd at 2.72 Å and 6 Sn at 3.14 Å. Pd has 4 Sn at 2.72 Å and 4 Hf at 2.72 Å. Sn has 4 Pd at 2.72 Å and 6 Hf at 3.14 Å.", "Formation energy: −0.665 eV per atom, from hcp Hf (space group P6_3/mmc), fcc Pd (space group Fm-3m) and white Sn (space group I4_1/amd; revPBE+D3 puts this form 96 meV per atom lower than grey Sn).", "Magnetism: no moments survive from a start with parallel spins.", "Band gap (revPBE+D3): 0.40 eV, indirect, from Γ to X. The least direct gap is 1.30 eV, at X."]}, "run_times": {"this_calculation": ["revPBE+D3 single point, 3 runs (3 atoms): from 3 s (5×5×5 k-mesh, spin-polarised) to 3 s (9×9×9 k-mesh) on 4 vCPUs (AMD EPYC), summing to 9 s.", "revPBE+D3 relaxation (3 atoms, 7×7×7 k-mesh, 4 steps): 3 s on 4 vCPUs (AMD EPYC).", "revPBE+D3 single point with band energies, 3 runs (3 atoms, 7×7×7 k-mesh): from 3 s (bands at 73 k-points) to 3 s (bands at 11 k-points) on 4 vCPUs (AMD EPYC), summing to 9 s.", "s-dftd3, D3 dispersion energies at several volumes (3 atoms): 1 s on 4 vCPUs (AMD EPYC).", "Together these used 88 vCPU-seconds."]}}